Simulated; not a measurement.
{"material": "Re(0001) on SrHfO₃(001) (orthorhombic perovskite structure)", "family": "metal films on oxides and halides", "design": {"metal": "Re(0001)", "substrate": "SrHfO3(001)"}, "interface": "Re(0001) on SrHfO₃(001) (orthorhombic perovskite structure)", "metal_structure": "hcp", "model": "A clean film on a clean face, at 0 K. It is strained to a common cell with at least six of its atoms to a layer, and never to a smaller one or a multiple of that, even where the two lattices match, so it usually meets the face at many different sites. The work of adhesion is the work to part them, or twice the metal's surface energy if that is less. The contact angle follows from it by the Young–Dupré equation.", "method": "r²SCAN+rVV10 with PAW at 450 eV, in the DFT code. The learned potential PET-MAD searched for the face's reconstruction and the film's placing, and DFT relaxed the lowest that it found, with the ceramic's lower half held and the film's outer layers rigid. There is no dipole correction. Each material's crystal and surface energy, and an insulator's band edges, were calculated once beforehand, and aren't among this design's timed runs.", "check_against_measurements": {"summary": "The work of adhesion was compared with published wetting, mostly read at second hand (Harding 1970, Ogino 1973, Li 1992, Gladkikh 2015, and others). Nearly all is of liquid drops, whose works were divided by 0.78, the median ratio of the liquids' measured tensions to the calculated surface energies. On 46 pairs, changes were 0.73 J/m² off, against 0.84 for predicting none, but changes of substrate alone were no better than predicting none, and Fe, Co and Ni on silica came out about 1 J/m² too low. So the least change is supported only for a change of metal. A single contact angle, fitted to all pairs, does better, at 0.60. Pairs that reacted in the laboratory were left out, though some are allowed here, such as Ti on MgO. The angle was not scored, and the height and the barrier are unchecked. Three pairs that were found later, on Y₂O₃ and BaTiO₃, were missed by 0.4 to 0.6 J/m², and leave those figures nearly as they are. Only 16 of the listed crystals were compared, so the rest are unchecked, as are films of Sb, Bi and compounds.", "properties": {"work of adhesion": {"bar": "missed, with an error in a change of 0.73 J/m² where at most 0.45 was allowed, and 73% of signs right where 80% were needed", "least_change_taken_as_resolved": "0.8 J/m²"}}, "failed": {"a work of adhesion's change between two substrates": "an error in a change of 0.68 J/m², against a bar of 0.45 and 0.60 for predicting no change"}}, "work_of_adhesion_J_per_m2": 1.67, "work_to_part_J_per_m2": 1.67, "work_to_part_before_sides_relax_J_per_m2": 2.68, "work_to_part_by_PET_MAD_J_per_m2": 1.43, "given_back_as_sides_relax_J_per_m2": {"film": 0.2, "ceramic": 0.81}, "contact_angle_degrees": 119, "metal_surface_energy_J_per_m2": 3.21, "ceramic_surface_energy_mean_of_both_faces_J_per_m2": 1.63, "first_layer_above_highest_ceramic_atom_angstrom": 1.62, "first_layer_to_nearest_ceramic_atom": {"Re–O": {"least_angstrom": 2.04, "mean_angstrom": 2.58, "film_atoms": 14, "film_atoms_near_the_least": 8, "near_means_within_angstrom": 0.35}, "Re–Sr": {"least_angstrom": 3.17, "mean_angstrom": 3.62, "film_atoms": 14, "film_atoms_near_the_least": 7, "near_means_within_angstrom": 0.35}, "Re–Hf": {"least_angstrom": 2.92, "mean_angstrom": 3.47, "film_atoms": 14, "film_atoms_near_the_least": 6, "near_means_within_angstrom": 0.35}}, "in_the_top_angstrom_of_a_cell_of_the_bare_face": "4 O, 2 Sr and 2 Hf", "area_angstrom2": 94.1, "film_principal_strains": [0.0671, -0.0399], "angle_as_laid_between_film_shortest_in_plane_bond_and_face_shortest_repeat_degrees": 25.1, "k_mesh": [3, 3, 1], "electron_barrier_with_HSE06_edges_eV": 1.85, "ceramic_HSE06_gap_on_its_mesh_eV": 5.88, "barrier_range_over_the_middle_atoms_eV": 0.49, "barrier_definition": "The bulk's HSE06 conduction edge, lined up on the electrostatic potential at the slab's middle atoms, less the slab's r²SCAN+rVV10 Fermi level. The range is the span of those atoms' line-ups. That span is between single sites of a thin, relaxed slab, and isn't the mean's error. In 173 test designs the innermost atoms alone moved the mean by at most about 0.25 eV.", "bulk_HSE06_and_r2SCAN_edges_seconds_on_16_CPUs": 79, "crystals": ["SrHfO₃ is indexed in Pnma, with a = 5.781 Å, b = 8.139 Å, c = 5.754 Å, as DFT relaxed it. It started from the Materials Project's entry mp-3378, which PET-MAD relaxed first."], "structure_relaxed_by_PET_MAD": {"cell_angstrom": [[5.781, 8.139, 0.0], [-5.781, 8.139, 0.0], [0.0, 0.0, 30.027]], "elements": ["O", "O", "O", "O", "O", "O", "Sr", "Sr", "Hf", "Hf", "Hf", "Hf", "Sr", "Sr", "O", "O", "O", "O", "O", "O", "O", "O", "O", "O", "O", "O", "Sr", "Sr", "Hf", "Hf", "Hf", "Hf", "Sr", "Sr", "O", "O", "O", "O", "O", "O", "O", "O", "O", "O", "O", "O", "Sr", "Sr", "Hf", "Hf", "Hf", "Hf", "Sr", "Sr", "O", "O", "O", "O", "O", "O", "O", "O", "O", "O", "O", "O", "Sr", "Sr", "Hf", "Hf", "Hf", "Hf", "Sr", "Sr", "O", "O", "O", "O", "O", "O", "Re", "Re", "Re", "Re", "Re", "Re", "Re", "Re", "Re", "Re", "Re", "Re", "Re", "Re", "Re", "Re", "Re", "Re", "Re", "Re", "Re", "Re", "Re", "Re", "Re", "Re", "Re", "Re", "Re", "Re", "Re", "Re", "Re", "Re", "Re", "Re", "Re", "Re", "Re", "Re", "Re", "Re", "Re", "Re", "Re", "Re", "Re", "Re", "Re", "Re", "Re", "Re", "Re", "Re", "Re", "Re"], "positions_angstrom": [[3.882, 8.093, 5.5], [-1.899, 8.093, 5.5], [-1.899, 12.255, 5.5], [-1.899, 4.115, 5.5], [0.201, 10.174, 6.038], [0.201, 2.034, 6.038], [2.731, 6.104, 6.349], [-3.05, 6.104, 6.349], [5.54, 8.187, 6.476], [-0.242, 8.187, 6.476], [-0.242, 4.021, 6.476], [-0.242, 12.161, 6.476], [-3.032, 10.174, 6.189], [2.749, 10.174, 6.189], [0.145, 6.104, 6.472], [0.145, 14.243, 6.472], [1.655, 3.899, 7.608], [1.655, 12.039, 7.608], [-4.126, 8.309, 7.608], [1.655, 8.309, 7.608], [-1.138, 8.389, 8.194], [4.643, 8.389, 8.194], [-1.138, 11.958, 8.194], [-1.138, 3.819, 8.194], [3.046, 6.104, 8.876], [-2.735, 6.104, 8.876], [0.161, 2.034, 9.342], [0.161, 10.174, 9.342], [-2.946, 8.123, 9.261], [2.835, 8.123, 9.261], [2.835, 4.086, 9.261], [2.835, 12.225, 9.261], [-0.151, 14.243, 9.324], [-0.151, 6.104, 9.324], [-2.991, 10.174, 9.632], [2.79, 10.174, 9.632], [1.257, 4.371, 10.546], [1.257, 12.51, 10.546], [1.257, 7.838, 10.546], [-4.524, 7.838, 10.546], [4.11, 7.88, 10.995], [-1.661, 7.903, 10.972], [-1.654, 12.45, 10.963], [-1.65, 4.308, 10.967], [-0.013, 10.175, 11.909], [-0.124, 2.019, 11.907], [2.751, 6.079, 12.202], [-3.017, 6.072, 12.116], [5.742, 8.115, 12.187], [-0.002, 8.104, 12.168], [0.009, 4.072, 12.188], [-0.023, 12.234, 12.17], [-2.756, 10.181, 12.146], [2.958, 10.162, 12.224], [0.083, 6.095, 12.502], [0.128, 14.251, 12.497], [1.746, 3.793, 13.343], [1.66, 12.058, 13.415], [-4.163, 8.469, 13.509], [1.606, 8.282, 13.492], [-1.224, 8.352, 13.866], [4.561, 8.193, 13.952], [-1.214, 12.063, 13.883], [-1.179, 3.933, 13.9], [2.828, 6.112, 14.712], [-2.852, 6.122, 14.609], [0.094, 2.025, 14.953], [0.133, 10.193, 14.909], [-2.857, 8.141, 15.032], [2.879, 8.135, 15.161], [2.855, 4.081, 15.144], [2.913, 12.211, 15.03], [-0.047, 14.17, 14.962], [0.011, 6.131, 14.997], [-2.811, 10.179, 15.485], [2.856, 10.167, 14.955], [0.981, 4.086, 15.836], [1.146, 12.205, 16.198], [0.98, 8.202, 16.347], [-4.522, 7.797, 16.351], [-1.37, 2.804, 18.025], [-1.045, 5.679, 18.067], [-2.977, 7.505, 17.85], [-5.063, 9.182, 17.98], [1.593, 6.903, 17.963], [-0.568, 8.536, 17.827], [-2.495, 10.394, 17.75], [1.11, 4.05, 17.843], [1.918, 9.775, 18.063], [-0.163, 11.761, 17.792], [-2.126, 13.41, 17.891], [2.358, 12.696, 17.871], [0.37, 14.652, 18.046], [4.01, 8.139, 17.961], [0.289, 2.695, 20.064], [0.699, 5.518, 20.052], [-1.36, 7.331, 20.095], [-3.407, 9.099, 20.005], [3.161, 6.732, 20.092], [1.085, 8.426, 20.105], [-0.927, 10.203, 19.905], [-3.015, 11.916, 19.951], [3.551, 9.634, 20.114], [1.5, 11.422, 20.069], [-0.556, 13.119, 20.055], [-1.803, 4.378, 20.145], [-3.833, 6.155, 20.07], [-0.132, 16.069, 20.121], [-1.288, 2.856, 22.302], [-0.875, 5.762, 22.302], [-2.94, 7.507, 22.302], [-5.004, 9.251, 22.302], [1.602, 6.925, 22.302], [-0.462, 8.669, 22.302], [-2.527, 10.414, 22.302], [1.19, 4.018, 22.302], [2.015, 9.832, 22.302], [-0.049, 11.576, 22.302], [-2.114, 13.32, 22.302], [2.428, 12.739, 22.302], [0.364, 14.483, 22.302], [4.08, 8.088, 22.302], [0.226, 2.662, 24.527], [0.639, 5.569, 24.527], [-1.426, 7.313, 24.527], [-3.49, 9.057, 24.527], [3.117, 6.732, 24.527], [1.052, 8.476, 24.527], [-1.013, 10.22, 24.527], [-3.077, 11.964, 24.527], [3.53, 9.638, 24.527], [1.465, 11.382, 24.527], [-0.6, 13.127, 24.527], [-1.839, 4.406, 24.527], [-3.903, 6.15, 24.527], [-0.187, 16.034, 24.527]]}, "structure_relaxed_by_DFT": {"cell_angstrom": [[5.781, 8.139, 0.0], [-5.781, 8.139, 0.0], [0.0, 0.0, 30.027]], "elements": ["O", "O", "O", "O", "O", "O", "Sr", "Sr", "Hf", "Hf", "Hf", "Hf", "Sr", "Sr", "O", "O", "O", "O", "O", "O", "O", "O", "O", "O", "O", "O", "Sr", "Sr", "Hf", "Hf", "Hf", "Hf", "Sr", "Sr", "O", "O", "O", "O", "O", "O", "O", "O", "O", "O", "O", "O", "Sr", "Sr", "Hf", "Hf", "Hf", "Hf", "Sr", "Sr", "O", "O", "O", "O", "O", "O", "O", "O", "O", "O", "O", "O", "Sr", "Sr", "Hf", "Hf", "Hf", "Hf", "Sr", "Sr", "O", "O", "O", "O", "O", "O", "Re", "Re", "Re", "Re", "Re", "Re", "Re", "Re", "Re", "Re", "Re", "Re", "Re", "Re", "Re", "Re", "Re", "Re", "Re", "Re", "Re", "Re", "Re", "Re", "Re", "Re", "Re", "Re", "Re", "Re", "Re", "Re", "Re", "Re", "Re", "Re", "Re", "Re", "Re", "Re", "Re", "Re", "Re", "Re", "Re", "Re", "Re", "Re", "Re", "Re", "Re", "Re", "Re", "Re", "Re", "Re"], "positions_angstrom": [[3.882, 8.093, 5.5], [-1.899, 8.093, 5.5], [-1.899, 12.255, 5.5], [-1.899, 4.115, 5.5], [0.201, 10.174, 6.038], [0.201, 2.034, 6.038], [2.731, 6.104, 6.349], [-3.05, 6.104, 6.349], [5.54, 8.187, 6.476], [-0.242, 8.187, 6.476], [-0.242, 4.021, 6.476], [-0.242, 12.161, 6.476], [-3.032, 10.174, 6.189], [2.749, 10.174, 6.189], [0.145, 6.104, 6.472], [0.145, 14.243, 6.472], [1.655, 3.899, 7.608], [1.655, 12.039, 7.608], [-4.126, 8.309, 7.608], [1.655, 8.309, 7.608], [-1.138, 8.389, 8.194], [4.643, 8.389, 8.194], [-1.138, 11.958, 8.194], [-1.138, 3.819, 8.194], [3.046, 6.104, 8.876], [-2.735, 6.104, 8.876], [0.161, 2.034, 9.342], [0.161, 10.174, 9.342], [-2.946, 8.123, 9.261], [2.835, 8.123, 9.261], [2.835, 4.086, 9.261], [2.835, 12.225, 9.261], [-0.151, 14.243, 9.324], [-0.151, 6.104, 9.324], [-2.991, 10.174, 9.632], [2.79, 10.174, 9.632], [1.257, 4.371, 10.546], [1.257, 12.51, 10.546], [1.257, 7.838, 10.546], [-4.524, 7.838, 10.546], [4.104, 7.878, 10.971], [-1.658, 7.895, 10.949], [-1.659, 12.458, 10.936], [-1.65, 4.319, 10.942], [-0.01, 10.171, 11.871], [-0.116, 2.019, 11.869], [2.749, 6.08, 12.217], [-3.036, 6.082, 12.095], [5.73, 8.119, 12.184], [-0.004, 8.105, 12.168], [0.0, 4.071, 12.18], [-0.039, 12.229, 12.162], [-2.745, 10.189, 12.162], [2.965, 10.135, 12.23], [0.065, 6.093, 12.494], [0.097, 14.25, 12.482], [1.74, 3.803, 13.322], [1.661, 12.05, 13.362], [-4.159, 8.454, 13.459], [1.605, 8.271, 13.483], [-1.224, 8.388, 13.835], [4.552, 8.228, 13.919], [-1.226, 12.036, 13.843], [-1.178, 3.891, 13.87], [2.892, 6.11, 14.727], [-2.796, 6.117, 14.576], [0.126, 2.018, 14.939], [0.151, 10.2, 14.907], [-2.866, 8.144, 14.986], [2.874, 8.145, 15.169], [2.835, 4.077, 15.126], [2.889, 12.212, 14.961], [-0.073, 14.192, 14.964], [-0.023, 6.134, 15.003], [-2.837, 10.18, 15.414], [2.859, 10.17, 14.957], [0.962, 4.103, 15.81], [1.147, 12.257, 16.129], [0.966, 8.162, 16.312], [-4.479, 7.797, 16.301], [-1.365, 2.73, 18.023], [-1.03, 5.646, 18.096], [-2.933, 7.521, 17.837], [-5.016, 9.183, 17.977], [1.582, 6.889, 17.99], [-0.584, 8.546, 17.82], [-2.475, 10.447, 17.764], [1.121, 4.056, 17.844], [1.884, 9.735, 18.056], [-0.11, 11.774, 17.793], [-2.12, 13.432, 17.906], [2.374, 12.661, 17.859], [0.425, 14.625, 18.063], [4.029, 8.111, 17.95], [0.328, 2.667, 20.038], [0.743, 5.502, 20.092], [-1.314, 7.317, 20.057], [-3.372, 9.075, 19.986], [3.194, 6.736, 20.062], [1.113, 8.431, 20.093], [-0.897, 10.214, 19.906], [-2.988, 11.925, 19.939], [3.597, 9.616, 20.086], [1.531, 11.414, 20.021], [-0.512, 13.137, 20.022], [-1.769, 4.358, 20.107], [-3.778, 6.142, 20.053], [-0.106, 16.057, 20.073], [-1.328, 2.849, 22.276], [-0.914, 5.756, 22.276], [-2.979, 7.5, 22.276], [-5.044, 9.244, 22.276], [1.563, 6.918, 22.276], [-0.502, 8.662, 22.276], [-2.566, 10.407, 22.276], [1.15, 4.012, 22.276], [1.976, 9.825, 22.276], [-0.089, 11.569, 22.276], [-2.153, 13.314, 22.276], [2.389, 12.732, 22.276], [0.324, 14.476, 22.276], [4.041, 8.081, 22.276], [0.186, 2.655, 24.501], [0.6, 5.562, 24.501], [-1.465, 7.306, 24.501], [-3.53, 9.05, 24.501], [3.077, 6.725, 24.501], [1.012, 8.469, 24.501], [-1.052, 10.213, 24.501], [-3.117, 11.957, 24.501], [3.49, 9.632, 24.501], [1.425, 11.376, 24.501], [-0.639, 13.12, 24.501], [-1.878, 4.399, 24.501], [-3.943, 6.143, 24.501], [-0.226, 16.027, 24.501]]}, "notes_on_the_results": {"warnings": ["The ceramic's top, from which the height is taken, is at its highest O, and 0.34 Å above the bare face's. Of the atoms in its outer 1 Å, 3 of 8 O have risen by 0.16 to 0.34 Å, 2 of 4 Hf have risen by 0.13 to 0.18 Å, 4 of 8 O have sunk by 0.16 to 0.48 Å and 4 of 4 Sr have sunk by 0.12 to 0.39 Å. The rest have kept their heights within 0.1 Å."]}, "run_times": ["search of a film's placings with PET-MAD (136 atoms): 141 s on 16 vCPUs (AMD EPYC).", "r²SCAN+rVV10 relaxation of a slab, 5 runs (56 to 136 atoms): 71 to 1,218 s each on 16 vCPUs (AMD EPYC).", "r²SCAN+rVV10 levels of a slab (136 atoms): 205 s on 16 vCPUs (AMD EPYC)."]}